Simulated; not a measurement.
{"formula": "K3TlY2O6", "space_group": "C2/m", "property": "band gap", "method": {"name": "HSE06, without phonons or spin–orbit coupling, but for the values that name the coupling", "program": "dft", "known_error": "In our tests on 150 semiconductors to which it gave 1 to 4 eV, HSE06 missed the measured gap by 0.3 eV on average, and was up to about 1 eV too narrow in ionic ones."}, "notes": ["HSE06's band edges were sought on its k-mesh, at points where the ground state's bands lie at or near their edges, and where its own levels pointed to a narrower gap. So a place that symmetry doesn't fix is usually taken from those bands, and is only rough.", "The change that spin–orbit coupling makes to the gap is from HSE06 made self-consistent with it.", "Coordinates of k are in the reciprocal axes of the conventional cell."], "values": {"band_gap_eV": 3.44, "gap_type": "indirect", "valence_top_at": "near k = (0.37, 0.41, −0.17)", "conduction_bottom_at": "Γ", "least_direct_gap_eV": 3.5, "least_direct_gap_at": "Γ", "band_gap_with_spin_orbit_eV": 3.43, "least_direct_gap_with_spin_orbit_eV": 3.49}, "structure": {"cell": {"a": 5.967, "b": 10.334, "c": 6.512, "beta": 107.73}, "sites": [["K", "2a", 0, 0, 0], ["K", "4g", 0, 0.3372, 0], ["Tl", "2d", 0, 0.5, 0.5], ["Y", "4h", 0, 0.1669, 0.5], ["O", "4i", 0.2237, 0, 0.6914], ["O", "8j", 0.2341, 0.3299, 0.6923]], "relaxed_in": "r²SCAN", "starting_structure": "a calculated one from the Alexandria database"}, "ground_state": {"method": "r²SCAN", "program": "dft", "energy_above_hull_meV_per_atom": 20, "band_gap_eV": 2.55, "band_gap_with_spin_orbit_eV": 2.55, "magnetic_order": "none"}, "run_times": {"this_property": ["HSE06 single point with band energies, 2 runs (12 atoms): 8 s (3×3×3 k-mesh, bands at 1 k-point) and 28 s (48 k-points, bands at 5 k-points) on 16 vCPUs.", "HSE06+SOC single point with band energies (12 atoms, 3×3×3 k-mesh, bands at 1 k-point): 74 s on 16 vCPUs (Intel Xeon).", "Together these used 29 vCPU-minutes."]}}